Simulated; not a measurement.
{"material": "CuAu(101) on Mo-ended MoB₂(0001) (rhombohedral MoB₂ structure)", "family": "metal films on borides", "design": {"metal": "CuAu(101)", "substrate": "MoB2(0001):Mo"}, "interface": "CuAu(101) on Mo-ended MoB₂(0001) (rhombohedral MoB₂ structure)", "metal_structure": "L1₀", "model": "A clean film on a clean face, at 0 K. It is strained to a common cell with at least six of its atoms to a layer, and never to a smaller one or a multiple of that, even where the two lattices match, so it usually meets the face at many different sites. The work of adhesion is the work to part them, or twice the metal's surface energy if that is less. The contact angle follows from it by the Young–Dupré equation.", "method": "r²SCAN+rVV10 with PAW at 450 eV, in the DFT code. The learned potential PET-MAD searched for the face's reconstruction and the film's placing, and DFT relaxed the lowest that it found, with the ceramic's lower half held and the film's outer layers rigid. There is no dipole correction. Each material's crystal and surface energy, and an insulator's band edges, were calculated once beforehand, and aren't among this design's timed runs.", "check_against_measurements": {"summary": "The work of adhesion was compared with published wetting, mostly read at second hand (Samsonov 1973, Passerone 2006 and 2007, and others). Nearly all is of liquid drops, whose works were divided by 0.78, the median ratio of the liquids' measured tensions to the calculated surface energies. On 18 pairs, changes were 1.21 J/m² off, against 1.36 for predicting none. All 18 were calculated to wet fully, though 13 were measured at over 90°, perhaps on oxidised faces. Each value is then twice the metal's surface energy, whatever the substrate. With one disputed pair, Cu on TiB₂, the method is no better than predicting no change. The height is unchecked. Those pairs are all on TiB₂, ZrB₂ and HfB₂, so the other borides are unchecked, as are films of Sb, Bi and compounds.", "properties": {"work of adhesion": {"bar": "missed, with an error in a change of 1.21 J/m² where at most 0.45 was allowed, and 55% of signs right where 80% were needed", "least_change_taken_as_resolved": "1.3 J/m²"}}}, "known_limit": "The work to part is the strained film's, while the metal's surface energy is the unstrained one. The contact angle, the cap on the work of adhesion and any interface energy therefore mix the two, and may be biased where the strain changes the film's area by over 5%, as it does in this cell. The size of that bias wasn't calculated.", "warnings": ["This face's ending names its highest atoms, or an ionic crystal's highest cation, which needn't make up its whole outer plane.", "The film is perfectly ordered, and none of its elements is let gather at a face. Its contact angle is only formal."], "work_of_adhesion_J_per_m2": 2.81, "work_to_part_J_per_m2": 3.52, "work_to_part_before_sides_relax_J_per_m2": 3.96, "work_to_part_by_PET_MAD_J_per_m2": 2.97, "given_back_as_sides_relax_J_per_m2": {"film": 0.37, "ceramic": 0.07}, "contact_angle_degrees": 0, "metal_surface_energy_J_per_m2": 1.41, "ceramic_surface_energy_mean_of_both_faces_J_per_m2": 3.67, "first_layer_above_highest_ceramic_atom_angstrom": 2.25, "first_layer_to_nearest_ceramic_atom": {"Au–B": {"least_angstrom": 3.88, "mean_angstrom": 4.13, "film_atoms": 8, "film_atoms_near_the_least": 6, "near_means_within_angstrom": 0.35}, "Au–Mo": {"least_angstrom": 2.73, "mean_angstrom": 2.8, "film_atoms": 8, "film_atoms_near_the_least": 8, "near_means_within_angstrom": 0.35}, "Cu–B": {"least_angstrom": 3.57, "mean_angstrom": 3.77, "film_atoms": 8, "film_atoms_near_the_least": 6, "near_means_within_angstrom": 0.35}, "Cu–Mo": {"least_angstrom": 2.52, "mean_angstrom": 2.58, "film_atoms": 8, "film_atoms_near_the_least": 8, "near_means_within_angstrom": 0.35}}, "in_the_top_angstrom_of_a_cell_of_the_bare_face": "1 Mo", "area_angstrom2": 94.1, "film_principal_strains": [-0.0336, -0.0567], "angle_as_laid_between_film_shortest_in_plane_bond_and_face_shortest_repeat_degrees": 10.9, "k_mesh": [3, 3, 1], "crystals": ["MoB₂ is indexed in R-3m, with a = 3.010 Å, c = 20.848 Å, as DFT relaxed it. It started from the Materials Project's entry mp-2331, which PET-MAD relaxed first.", "CuAu is indexed in P4/mmm, with a = 2.845 Å, c = 3.533 Å, as DFT relaxed it. It started from the Crystallography Open Database's entry 9004223, which PET-MAD relaxed first."], "structure_relaxed_by_PET_MAD": {"cell_angstrom": [[-9.029, 0.0, 0.0], [3.01, -10.426, 0.0], [0.0, 0.0, 32.638]], "elements": ["B", "B", "B", "B", "B", "B", "B", "B", "B", "B", "B", "B", "B", "B", "B", "B", "B", "B", "B", "B", "B", "B", "B", "B", "Mo", "Mo", "Mo", "Mo", "Mo", "Mo", "Mo", "Mo", "Mo", "Mo", "Mo", "Mo", "B", "B", "B", "B", "B", "B", "B", "B", "B", "B", "B", "B", "B", "B", "B", "B", "B", "B", "B", "B", "B", "B", "B", "B", "Mo", "Mo", "Mo", "Mo", "Mo", "Mo", "Mo", "Mo", "Mo", "Mo", "Mo", "Mo", "B", "B", "B", "B", "B", "B", "B", "B", "B", "B", "B", "B", "B", "B", "B", "B", "B", "B", "B", "B", "B", "B", "B", "B", "Mo", "Mo", "Mo", "Mo", "Mo", "Mo", "Mo", "Mo", "Mo", "Mo", "Mo", "Mo", "B", "B", "B", "B", "B", "B", "B", "B", "B", "B", "B", "B", "B", "B", "B", "B", "B", "B", "B", "B", "B", "B", "B", "B", "Mo", "Mo", "Mo", "Mo", "Mo", "Mo", "Mo", "Mo", "Mo", "Mo", "Mo", "Mo", "Cu", "Cu", "Cu", "Cu", "Cu", "Cu", "Cu", "Cu", "Au", "Au", "Au", "Au", "Au", "Au", "Au", "Au", "Cu", "Cu", "Cu", "Cu", "Cu", "Cu", "Cu", "Cu", "Au", "Au", "Au", "Au", "Au", "Au", "Au", "Au", "Cu", "Cu", "Cu", "Cu", "Cu", "Cu", "Cu", "Cu", "Au", "Au", "Au", "Au", "Au", "Au", "Au", "Au", "Cu", "Cu", "Cu", "Cu", "Cu", "Cu", "Cu", "Cu", "Au", "Au", "Au", "Au", "Au", "Au", "Au", "Au"], "positions_angstrom": [[-3.009, -6.948, 5.5], [-4.514, -4.341, 5.5], [-6.018, -1.735, 5.5], [0.001, -6.948, 5.5], [-1.504, -4.341, 5.5], [-3.009, -1.735, 5.5], [-1.504, -9.554, 5.5], [-6.018, -6.948, 5.5], [-7.523, -4.341, 5.5], [0.001, -1.735, 5.5], [1.506, -9.554, 5.5], [-4.514, -9.554, 5.5], [-4.514, -7.816, 5.51], [-6.018, -5.21, 5.51], [-7.523, -2.603, 5.51], [-1.504, -7.816, 5.51], [-3.009, -5.21, 5.51], [-4.514, -2.603, 5.51], [-3.009, -10.422, 5.51], [1.506, -7.816, 5.51], [0.001, -5.21, 5.51], [-1.504, -2.603, 5.51], [0.001, -10.422, 5.51], [-6.018, -10.422, 5.51], [-4.514, -6.079, 7.093], [-6.019, -3.473, 7.093], [-7.524, -0.866, 7.093], [-1.504, -6.079, 7.093], [-3.009, -3.473, 7.093], [-4.514, -0.866, 7.093], [-3.009, -8.686, 7.093], [1.505, -6.079, 7.093], [0.0, -3.473, 7.093], [-1.504, -0.866, 7.093], [0.0, -8.686, 7.093], [-6.019, -8.686, 7.093], [-4.514, -7.818, 8.689], [-6.019, -5.212, 8.689], [-7.524, -2.605, 8.689], [-1.505, -7.818, 8.689], [-3.01, -5.212, 8.689], [-4.514, -2.605, 8.689], [-3.01, -10.424, 8.689], [1.505, -7.818, 8.689], [-0.0, -5.212, 8.689], [-1.505, -2.605, 8.689], [-0.0, -10.424, 8.689], [-6.019, -10.424, 8.689], [-4.513, -6.08, 9.286], [-6.018, -3.474, 9.286], [-7.523, -0.868, 9.286], [-1.504, -6.08, 9.286], [-3.008, -3.474, 9.286], [-4.513, -0.868, 9.286], [-3.008, -8.687, 9.286], [1.506, -6.08, 9.286], [0.001, -3.474, 9.286], [-1.504, -0.868, 9.286], [0.001, -8.687, 9.286], [-6.018, -8.687, 9.286], [-4.514, -7.819, 10.894], [-6.019, -5.213, 10.894], [-7.524, -2.606, 10.894], [-1.505, -7.819, 10.894], [-3.01, -5.213, 10.894], [-4.514, -2.606, 10.894], [-6.019, 0.0, 10.894], [1.505, -7.819, 10.894], [-0.0, -5.213, 10.894], [-1.505, -2.606, 10.894], [-3.01, 0.0, 10.894], [0.0, 0.0, 10.894], [-4.516, -6.088, 12.446], [-6.02, -3.476, 12.442], [-7.524, -0.866, 12.449], [-1.505, -6.085, 12.445], [-3.008, -3.476, 12.441], [-4.516, -0.865, 12.445], [-3.012, -8.688, 12.45], [1.504, -6.087, 12.446], [0.002, -3.476, 12.443], [-1.502, -0.868, 12.448], [-0.001, -8.689, 12.449], [-6.019, -8.692, 12.452], [-3.011, -6.954, 12.495], [-4.515, -4.346, 12.485], [-6.02, -1.734, 12.49], [-0.0, -6.953, 12.495], [-1.503, -4.346, 12.488], [-3.008, -1.736, 12.487], [-1.506, -9.554, 12.496], [-6.02, -6.956, 12.496], [-7.524, -4.346, 12.489], [0.003, -1.736, 12.494], [1.507, -9.558, 12.497], [-4.515, -9.556, 12.502], [-4.518, -7.822, 14.057], [-6.021, -5.217, 14.028], [-7.518, -2.605, 14.034], [-1.509, -7.815, 14.048], [-3.012, -5.212, 14.027], [-4.513, -2.603, 14.02], [-3.009, -10.417, 14.05], [1.503, -7.827, 14.049], [0.002, -5.215, 14.036], [-1.5, -2.609, 14.031], [0.002, -10.426, 14.036], [-6.015, -10.43, 14.058], [-3.03, -6.943, 15.647], [-4.526, -4.334, 15.606], [-6.013, -1.72, 15.625], [-0.007, -6.951, 15.642], [-1.505, -4.344, 15.624], [-3.005, -1.747, 15.617], [-1.516, -9.542, 15.644], [-6.03, -6.965, 15.643], [-7.522, -4.345, 15.623], [0.008, -1.746, 15.642], [1.508, -9.576, 15.649], [-4.519, -9.556, 15.697], [-4.524, -7.824, 16.323], [-6.025, -5.217, 16.255], [-7.495, -2.613, 16.27], [-1.53, -7.796, 16.296], [-3.026, -5.176, 16.25], [-4.507, -2.601, 16.248], [-6.015, 0.02, 16.309], [1.492, -7.844, 16.297], [0.004, -5.213, 16.275], [-1.508, -2.626, 16.264], [-3.016, -0.023, 16.261], [0.005, -0.03, 16.325], [-3.041, -6.783, 17.794], [-4.567, -4.307, 17.758], [-5.946, -1.719, 17.772], [-0.017, -6.934, 17.799], [-1.51, -4.384, 17.78], [-3.005, -1.77, 17.773], [-1.404, -9.518, 17.794], [-6.078, -6.898, 17.789], [-7.489, -4.352, 17.78], [0.02, -1.88, 17.785], [1.426, -9.641, 17.802], [-4.523, -9.565, 17.857], [-7.614, -6.294, 20.034], [-9.441, -15.167, 20.066], [-6.676, -8.554, 19.962], [-11.608, -8.156, 19.906], [-6.402, -11.014, 19.944], [-11.35, -10.62, 19.974], [-5.584, -14.456, 20.168], [-10.449, -12.899, 19.978], [-9.165, -8.312, 20.297], [-13.793, -6.871, 20.231], [-8.861, -10.866, 20.244], [-13.512, -9.597, 20.682], [-7.746, -13.281, 20.141], [-13.244, -12.358, 20.182], [-7.269, -16.313, 20.197], [-12.018, -14.837, 20.258], [-9.651, -6.979, 22.627], [-11.528, -16.093, 22.608], [-8.924, -9.575, 22.664], [-13.82, -8.197, 22.76], [-8.179, -12.17, 22.593], [-13.055, -10.965, 22.748], [-7.402, -14.787, 22.493], [-12.306, -13.476, 22.572], [-7.207, -7.609, 22.445], [-12.071, -6.305, 22.521], [-6.482, -10.217, 22.557], [-11.352, -8.929, 22.5], [-5.746, -12.843, 22.536], [-10.612, -11.534, 22.458], [-4.937, -15.443, 22.554], [-9.847, -14.124, 22.482], [-7.198, -6.197, 24.922], [-9.079, -15.319, 24.922], [-6.446, -8.803, 24.922], [-11.336, -7.5, 24.922], [-5.693, -11.41, 24.922], [-10.584, -10.106, 24.922], [-4.941, -14.016, 24.922], [-9.832, -12.713, 24.922], [-8.891, -8.152, 24.922], [-13.782, -6.848, 24.922], [-8.139, -10.758, 24.922], [-13.029, -9.455, 24.922], [-7.386, -13.364, 24.922], [-12.277, -12.061, 24.922], [-6.634, -15.971, 24.922], [-11.524, -14.668, 24.922], [-8.826, -6.71, 27.138], [-10.707, -15.832, 27.138], [-8.074, -9.316, 27.138], [-12.964, -8.013, 27.138], [-7.322, -11.922, 27.138], [-12.212, -10.619, 27.138], [-6.569, -14.529, 27.138], [-11.46, -13.226, 27.138], [-6.381, -7.361, 27.138], [-11.272, -6.058, 27.138], [-5.629, -9.968, 27.138], [-10.519, -8.664, 27.138], [-4.876, -12.574, 27.138], [-9.767, -11.271, 27.138], [-4.124, -15.18, 27.138], [-9.014, -13.877, 27.138]]}, "structure_relaxed_by_DFT": {"cell_angstrom": [[-9.029, 0.0, 0.0], [3.01, -10.426, 0.0], [0.0, 0.0, 32.638]], "elements": ["B", "B", "B", "B", "B", "B", "B", "B", "B", "B", "B", "B", "B", "B", "B", "B", "B", "B", "B", "B", "B", "B", "B", "B", "Mo", "Mo", "Mo", "Mo", "Mo", "Mo", "Mo", "Mo", "Mo", "Mo", "Mo", "Mo", "B", "B", "B", "B", "B", "B", "B", "B", "B", "B", "B", "B", "B", "B", "B", "B", "B", "B", "B", "B", "B", "B", "B", "B", "Mo", "Mo", "Mo", "Mo", "Mo", "Mo", "Mo", "Mo", "Mo", "Mo", "Mo", "Mo", "B", "B", "B", "B", "B", "B", "B", "B", "B", "B", "B", "B", "B", "B", "B", "B", "B", "B", "B", "B", "B", "B", "B", "B", "Mo", "Mo", "Mo", "Mo", "Mo", "Mo", "Mo", "Mo", "Mo", "Mo", "Mo", "Mo", "B", "B", "B", "B", "B", "B", "B", "B", "B", "B", "B", "B", "B", "B", "B", "B", "B", "B", "B", "B", "B", "B", "B", "B", "Mo", "Mo", "Mo", "Mo", "Mo", "Mo", "Mo", "Mo", "Mo", "Mo", "Mo", "Mo", "Cu", "Cu", "Cu", "Cu", "Cu", "Cu", "Cu", "Cu", "Au", "Au", "Au", "Au", "Au", "Au", "Au", "Au", "Cu", "Cu", "Cu", "Cu", "Cu", "Cu", "Cu", "Cu", "Au", "Au", "Au", "Au", "Au", "Au", "Au", "Au", "Cu", "Cu", "Cu", "Cu", "Cu", "Cu", "Cu", "Cu", "Au", "Au", "Au", "Au", "Au", "Au", "Au", "Au", "Cu", "Cu", "Cu", "Cu", "Cu", "Cu", "Cu", "Cu", "Au", "Au", "Au", "Au", "Au", "Au", "Au", "Au"], "positions_angstrom": [[-3.009, -6.948, 5.5], [-4.514, -4.341, 5.5], [-6.018, -1.735, 5.5], [0.001, -6.948, 5.5], [-1.504, -4.341, 5.5], [-3.009, -1.735, 5.5], [-1.504, -9.554, 5.5], [-6.018, -6.948, 5.5], [-7.523, -4.341, 5.5], [0.001, -1.735, 5.5], [1.506, -9.554, 5.5], [-4.514, -9.554, 5.5], [-4.514, -7.816, 5.51], [-6.018, -5.21, 5.51], [-7.523, -2.603, 5.51], [-1.504, -7.816, 5.51], [-3.009, -5.21, 5.51], [-4.514, -2.603, 5.51], [-3.009, -10.422, 5.51], [1.506, -7.816, 5.51], [0.001, -5.21, 5.51], [-1.504, -2.603, 5.51], [0.001, -10.422, 5.51], [-6.018, -10.422, 5.51], [-4.514, -6.079, 7.093], [-6.019, -3.473, 7.093], [-7.524, -0.866, 7.093], [-1.504, -6.079, 7.093], [-3.009, -3.473, 7.093], [-4.514, -0.866, 7.093], [-3.009, -8.686, 7.093], [1.505, -6.079, 7.093], [0.0, -3.473, 7.093], [-1.504, -0.866, 7.093], [0.0, -8.686, 7.093], [-6.019, -8.686, 7.093], [-4.514, -7.818, 8.689], [-6.019, -5.212, 8.689], [-7.524, -2.605, 8.689], [-1.505, -7.818, 8.689], [-3.01, -5.212, 8.689], [-4.514, -2.605, 8.689], [-3.01, -10.424, 8.689], [1.505, -7.818, 8.689], [0.0, -5.212, 8.689], [-1.505, -2.605, 8.689], [0.0, -10.424, 8.689], [-6.019, -10.424, 8.689], [-4.513, -6.08, 9.286], [-6.018, -3.474, 9.286], [-7.523, -0.868, 9.286], [-1.504, -6.08, 9.286], [-3.008, -3.474, 9.286], [-4.513, -0.868, 9.286], [-3.008, -8.687, 9.286], [1.506, -6.08, 9.286], [0.001, -3.474, 9.286], [-1.504, -0.868, 9.286], [0.001, -8.687, 9.286], [-6.018, -8.687, 9.286], [-4.514, -7.819, 10.894], [-6.019, -5.213, 10.894], [-7.524, -2.606, 10.894], [-1.505, -7.819, 10.894], [-3.01, -5.213, 10.894], [-4.514, -2.606, 10.894], [-6.019, 0.0, 10.894], [1.505, -7.819, 10.894], [0.0, -5.213, 10.894], [-1.505, -2.606, 10.894], [-3.01, 0.0, 10.894], [0.0, 0.0, 10.894], [-4.514, -6.086, 12.442], [-6.018, -3.475, 12.436], [-7.523, -0.866, 12.446], [-1.504, -6.081, 12.439], [-3.007, -3.474, 12.433], [-4.515, -0.864, 12.441], [-3.011, -8.686, 12.442], [1.505, -6.084, 12.44], [0.003, -3.474, 12.437], [-1.5, -0.866, 12.444], [-0.0, -8.687, 12.443], [-6.018, -8.691, 12.447], [-3.01, -6.95, 12.497], [-4.513, -4.344, 12.489], [-6.017, -1.734, 12.494], [0.0, -6.951, 12.494], [-1.502, -4.344, 12.489], [-3.007, -1.735, 12.49], [-1.505, -9.553, 12.498], [-6.019, -6.953, 12.498], [-7.522, -4.345, 12.49], [0.003, -1.736, 12.498], [1.507, -9.556, 12.499], [-4.514, -9.556, 12.506], [-4.513, -7.821, 14.059], [-6.017, -5.212, 14.036], [-7.516, -2.605, 14.042], [-1.51, -7.813, 14.054], [-3.008, -5.204, 14.04], [-4.509, -2.602, 14.03], [-3.008, -10.418, 14.053], [1.505, -7.825, 14.055], [0.002, -5.212, 14.047], [-1.502, -2.608, 14.042], [0.002, -10.43, 14.042], [-6.013, -10.428, 14.065], [-3.024, -6.942, 15.684], [-4.516, -4.329, 15.645], [-6.006, -1.719, 15.665], [0.002, -6.948, 15.684], [-1.5, -4.345, 15.666], [-3.001, -1.748, 15.657], [-1.514, -9.545, 15.681], [-6.025, -6.965, 15.684], [-7.525, -4.347, 15.665], [0.012, -1.744, 15.687], [1.524, -9.57, 15.693], [-4.513, -9.557, 15.736], [-4.517, -7.822, 16.34], [-6.018, -5.212, 16.263], [-7.499, -2.614, 16.281], [-1.523, -7.799, 16.308], [-3.02, -5.177, 16.272], [-4.502, -2.598, 16.271], [-6.005, 0.009, 16.33], [1.505, -7.826, 16.32], [0.01, -5.214, 16.298], [-1.5, -2.622, 16.282], [-3.014, -0.02, 16.27], [0.007, -0.024, 16.36], [-3.034, -6.812, 17.809], [-4.562, -4.305, 17.774], [-5.977, -1.755, 17.783], [-0.032, -6.95, 17.82], [-1.513, -4.374, 17.81], [-2.992, -1.762, 17.79], [-1.394, -9.529, 17.802], [-6.035, -6.862, 17.802], [-7.486, -4.351, 17.795], [0.016, -1.901, 17.801], [1.405, -9.607, 17.813], [-4.48, -9.541, 17.86], [-7.6, -6.282, 19.969], [-9.416, -15.162, 20.014], [-6.637, -8.512, 19.892], [-11.571, -8.18, 19.89], [-6.412, -10.958, 19.875], [-11.368, -10.635, 19.909], [-5.579, -14.458, 20.12], [-10.438, -12.903, 19.929], [-9.129, -8.311, 20.293], [-13.754, -6.861, 20.227], [-8.875, -10.874, 20.259], [-13.511, -9.591, 20.636], [-7.728, -13.267, 20.153], [-13.268, -12.347, 20.195], [-7.264, -16.324, 20.206], [-12.008, -14.826, 20.261], [-9.697, -7.001, 22.601], [-11.574, -16.118, 22.582], [-8.974, -9.598, 22.64], [-13.87, -8.202, 22.712], [-8.235, -12.179, 22.58], [-13.113, -10.985, 22.705], [-7.45, -14.795, 22.458], [-12.363, -13.494, 22.574], [-7.254, -7.627, 22.395], [-12.103, -6.306, 22.498], [-6.522, -10.23, 22.498], [-11.401, -8.943, 22.484], [-5.803, -12.863, 22.493], [-10.674, -11.552, 22.396], [-4.985, -15.463, 22.497], [-9.9, -14.138, 22.43], [-7.186, -6.192, 24.858], [-9.067, -15.314, 24.858], [-6.434, -8.798, 24.858], [-11.324, -7.495, 24.858], [-5.681, -11.405, 24.858], [-10.572, -10.102, 24.858], [-4.929, -14.011, 24.858], [-9.82, -12.708, 24.858], [-8.879, -8.147, 24.858], [-13.77, -6.844, 24.858], [-8.127, -10.753, 24.858], [-13.017, -9.45, 24.858], [-7.374, -13.36, 24.858], [-12.265, -12.056, 24.858], [-6.622, -15.966, 24.858], [-11.512, -14.663, 24.858], [-8.814, -6.705, 27.074], [-10.695, -15.827, 27.074], [-8.062, -9.311, 27.074], [-12.952, -8.008, 27.074], [-7.31, -11.918, 27.074], [-12.2, -10.614, 27.074], [-6.557, -14.524, 27.074], [-11.448, -13.221, 27.074], [-6.369, -7.356, 27.074], [-11.26, -6.053, 27.074], [-5.617, -9.963, 27.074], [-10.507, -8.66, 27.074], [-4.864, -12.569, 27.074], [-9.755, -11.266, 27.074], [-4.112, -15.176, 27.074], [-9.002, -13.872, 27.074]]}, "work_of_adhesion_is_capped": "The calculated work to part is larger than the metal's own work of cohesion, so the work of adhesion is the latter. The work to part is the interface's, and a margin of under about 0.1 J/m² doesn't settle which would break first.", "run_times": ["search of a film's placings with PET-MAD (208 atoms): 140 s on 16 vCPUs (AMD EPYC).", "r²SCAN+rVV10 relaxation of a slab, 5 runs (64 to 208 atoms): 113 to 1,978 s each on 16 vCPUs (AMD EPYC, Intel Xeon)."]}